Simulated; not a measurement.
{"material": "amorphous SiO₂/largely crystalline HfO₂ with an oxide layer of 50% Be and 50% V", "family": "dipole layers between amorphous silica and largely crystalline hafnia", "design": {"dopant": "V", "codopant": "Be", "share": 50}, "added_cations_1e14_per_cm2": {"Be": 3.63, "V": 3.63}, "method": "Learned potentials made this structure. NEP89 quenched the two films, and PET-MAD relaxed them, and then, with every mass set to 25 u, melted the middle of the stack at 5000 K, held it at 3200 K for 4.5 ps, cooled it to 1400 K in 9 ps and then to 100 K, and relaxed it. r²SCAN in our DFT code at 500 eV (PAW, Γ point, dipole correction) then relaxed it for up to 12 steps, towards 0.12 eV/Å. Atoms tagged 0 stayed where the potentials put them, and those tagged 2 moved as one body. The undoped stacks' and crystalline oxides' values were calculated beforehand in our DFT code, with the same PAW files. A threshold shift is the vacuum step of a blank, which is the same stack with a layer of HfO₂, less this stack's.", "check_against_measurements": {"summary": "This method missed its check against measured shifts twice. At first, against the stack with no layer, only three of La, Al, Y, Mg and Sc had the right sign, where four were asked. The blank was brought in after that, and Ti, Ta, Sr and three lanthanides were tried, the last with Y standing in for them in the melt. Differences between layers were then 0.32 V off (root mean square), where 0.25 was allowed and predicting no change gives 0.44. Against the blank, ten of the 11 shifts were too negative, and two of the three measured as positive weren't reproduced. The most negative shift was about twice the largest reported for it, and for the four new elements with negative measured shifts, differences were no better than predicting none. So the check supports a large change's direction, and not its size. Most measured doses are unknown, and two values are inferred from abstracts. The other elements, and the gap, thickness and energy, are unchecked.", "properties": {"threshold shift": {"bar": "missed, with differences between layers 0.32 V off, where 0.25 was allowed and predicting no change gives 0.44, and two of three measured positive shifts not reproduced", "least_change_taken_as_resolved": "0.75 V"}}}, "limits": "There is no silicon channel, gate metal or fixed charge, and the layer was put at the interface by hand. The potentials have no explicit long-range electrostatics. PET-MAD's energies favour large dipoles more than r²SCAN's do, so it probably exaggerates differences between layers. The slab's free faces can set its gap. The melt's height is fixed by an assumed volume for each oxide, which the added thickness mostly repeats.", "zero_of_the_shifts": "The blank only adds HfO₂ to HfO₂, which should shift nothing, yet its vacuum step lies 0.26 ± 0.05 V from that of the stack with no layer, for an unknown cause. So the zero of these shifts is unsure by about that much, and those from the blank were mostly more negative than the measured ones.", "cells": 123, "threshold_shift_V": {"mean": 0.004, "standard_error": 0.084}, "added_thickness_angstrom": {"mean": 2.351, "standard_error": 0.022}, "slab_gap_r2SCAN_plus_HSE06_opening_eV": {"mean": 3.04, "standard_error": 0.053}, "energy_per_cation_from_crystalline_oxide_eV": {"mean": 0.193, "standard_error": 0.032}, "single_cells_shifts_V": [0.6, -1.46, -0.72, 0.45, -1.94, -0.87, -0.09, -1.8, 1.88, 2.03, -0.76, -1.02, -1.36, -0.11, 0.48, -0.55, -1.7, -0.26, 0.05, 0.34, -0.71, 0.65, -1.62, 0.45, -0.93, 2.68, 0.13, -1.68, -0.37, 0.12, 0.85, 0.38, -0.24, 1.56, 2.07, -0.04, 0.76, 1.06, -0.58, -0.02, 0.48, -0.65, -1.57, 0.32, 1.53, -0.39, 1.4, 0.78, 0.34, 2.25, -0.27, -1.27, 0.19, 1.16, 0.1, 0.53, -0.08, 0.77, -0.85, 0.88, -0.42, 0.04, -0.64, -0.51, 0.77, 0.61, 0.99, 0.87, -0.36, 0.63, 1.68, 0.45, 0.17, 1.03, -0.78, 0.23, -0.34, -0.27, -1.7, -0.56, 0.23, -0.26, 0.7, -1.25, 0.07, -0.15, -0.92, -1.23, 0.57, -0.32, 0.96, -0.69, -0.75, -0.67, 0.14, -0.5, -0.12, -0.91, -0.11, -0.12, -0.26, 0.43, -1.16, -0.99, 0.12, -0.5, -1.72, 0.54, -0.28, -0.25, 0.9, 1.16, -0.76, 0.47, 0.25, 0.8, -1.28, 1.58, -0.26, 0.84, 0.12, -0.04, 0.93], "report": "Means over 123 cells, each ± its standard error. Learned potentials melted, quenched and relaxed them, and r²SCAN relaxed their middles further.\nLeft out: 4 because the gap was under 0.2 eV; 1 because an atom of the melt reached an outer face.\nThreshold shift from the blank: +0.00 ± 0.08 V. Single cells scatter by 0.93 V, with quartiles of −0.64, −0.04 and +0.61 V.\nThat is a dipole of +0.00 ± 0.03 D for each added cation, counted positive where the hafnia's side is positive.\nFrom the stack with no layer, the shift would be +0.26 ± 0.08 V. The check against measurements didn't settle which zero is better.\nFormal ionic charges on the same atoms, with no electronic screening, would give −0.41 ± 0.37 V from the blank.\nIn 4 of the cells, HSE06 at fixed atoms moves the shift by −0.03 ± 0.04 V. That isn't included.\nNo measured shift was compared for Be.\nNo measured shift was compared for V.\nBe: effective coordination number 3.2, with Be–O bonds of 1.57 Å. Of its oxygens, 35% also bind Si and 55% Hf. Its depths have a standard deviation of 2.3 Å.\nV: effective coordination number 3.9, with V–O bonds of 1.72 Å. Of its oxygens, 18% also bind Si and 62% Hf. Its depths have a standard deviation of 1.7 Å.\nAgainst the stack with no layer, Si–O–Si bridges change by −0.8 ± 0.2 a cell, and oxygens on just one Si by +1.6 ± 0.4. Against the blank, whose HfO₂ itself opens about two bridges, they change by +1.3 ± 0.2 and −2.4 ± 0.4.\nThickness added to the stack with no layer: +2.35 ± 0.02 Å. The melt was held 2.22 Å taller, by an assumed 30.6 Å³ for each added cation with its oxygen, so this thickness mostly repeats an input.\nGap of the whole slab: 3.04 ± 0.05 eV, against 5.09 in the blank. It is r²SCAN's mean of 1.84 eV, plus the 1.20 eV that HSE06 adds in 4 of the cells.\nIn r²SCAN the highest filled state lies 94% on O, with 38% in the two unmelted outer layers. In r²SCAN the lowest empty state lies 71% on V, 26% on O, with 1% in the two unmelted outer layers. A state's shares are as our DFT code divides it among the atoms, and another division would give other shares.\nEnergy to take in a cation from BeO (space group 186, relaxed in r²SCAN in VASP) and V₂O₅ (space group 59, relaxed in r²SCAN in VASP): +0.19 ± 0.03 eV. It includes what the fast quench leaves in the glass.\nr²SCAN's root mean square force on the melted atoms was 0.19 eV/Å before it relaxed them. The largest force left in a cell has a median of 0.10 eV/Å, and is at most 1.36.", "run_times": ["melt and quench of 2 cells with the learned potential PET-MAD, 64 runs (166 atoms): 1,975 to 5,824 s each on 4 vCPUs (AMD EPYC, Intel Xeon).", "r²SCAN relaxation in our DFT code, 127 runs (166 atoms): 112 to 1,187 s each on 16 vCPUs (AMD EPYC, Intel Xeon).", "HSE06 single point in our DFT code, 4 runs (166 atoms): 580 to 856 s each on 16 vCPUs (AMD EPYC, Intel Xeon)."]}